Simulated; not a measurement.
{"material": "amorphous Si₅₉Al₄₁ oxynitride with 22% N", "family": "silicate glasses and oxynitrides", "design": {"base": "Si", "second": "Al", "second_percent": 41, "third": null, "third_percent": 0, "fourth": null, "fourth_percent": 0, "nitrogen": 22}, "nominal_atomic_percent": {"Al": 15.67, "N": 13.59, "O": 48.2, "Si": 22.54}, "method": "One cell of this glass, which learned potentials quenched from the melt and DFT then relaxed. One cell's values scatter about the glass's. Springs kept the hot anions from pairing. So fast a quench leaves more disorder than a real glass has, and the composition may really crystallise or unmix. VASP then calculated the cells in r²SCAN+rVV10 at one k-point, without spin. A cell counts as relaxed if no force is over 0.15 eV/Å. A learned potential proposes how the ions follow a strain or a field, and directions in which it slides are pinned. That can leave one cell's modulus a fifth too high. The moduli are Voigt's averages, an upper bound. Neighbours are counted within 1.32 times the cation's usual distance to its three nearest anions, and their means are over the cations. The mean bond length averages each kind of bond's median. The formation energy is from the elements' crystals and molecules, whose runs had their own cutoff and k-meshes, with no correction. The electrons' responses are plain r²SCAN's. The spectrum is of independent electrons on a finer mesh, with the empty bands raised by HSE06's shift. Tauc's line is fitted where α is 30,000 to 200,000 per cm, and no gap is given where it ends well below the cells' lowest transitions. The index is at 633 nm, from ε∞ in a finite field, with that spectrum's dispersion.", "check_against_measurements": {"summary": "Against measurements on dense films and bulk glasses of oxides and oxynitrides, this method's mean error, and its root-mean-square error in a change, were: density 1% low and 5% (45 cases); Young's modulus 18% low and 21% (29 cases); index 1% high and 3% (34 cases); dielectric constant κ 3% low and 37% (76 cases); Tauc gap 13% low and 23% (31 cases, and 1 with no value). Over amorphous materials of all sorts, they were 1% high and 2% for 50 bond lengths, and 1% high and 13% for 53 coordination numbers. No formation energy or thermal conductivity was compared.", "properties": {"density": {"bar": "met", "least_change_taken_as_resolved": "12%"}, "Young's modulus": {"bar": "missed, with an error in a change of 21% (23% among films), against a bar of 11% and 64% for predicting no change", "least_change_taken_as_resolved": "26%"}, "refractive index": {"bar": "missed, with an error in a change of 4.1% among films, against a bar of 3.5% and 19% for predicting no change", "least_change_taken_as_resolved": "7%"}, "dielectric constant κ": {"bar": "missed, with an error in a change of 37% (45% among films), against a bar of 15% and 90% for predicting no change", "least_change_taken_as_resolved": "57%"}, "Tauc gap": {"bar": "missed, with an error in a change of 23%, against a bar of 9% and 39% for predicting no change", "least_change_taken_as_resolved": "26%"}, "mean bond length": {"bar": "missed, with an error in a change of 2.7% among films, against a bar of 2% and 22% for predicting no change", "least_change_taken_as_resolved": "4%"}, "mean coordination number": {"bar": "missed, with an error in a change of 13% (15% among films), against a bar of 10% and 69% for predicting no change", "least_change_taken_as_resolved": "17%"}}}, "atoms_in_the_cell": {"Al": 16, "N": 14, "O": 49, "Si": 23}, "density_g_per_cm3": 2.907, "youngs_modulus_gpa": 156.0, "mean_coordination": 4.231, "mean_bond_length_angstrom": 1.736, "formation_energy_ev_per_atom": -2.577, "bulk_modulus_gpa": 114.268, "shear_modulus_gpa": 61.298, "failures": [], "structure_from_the_learned_potential": {"cubic_cell_side_angstrom": 10.574, "positions_angstrom": {"Al": [[4.303, 6.58, 0.214], [0.141, 5.676, 6.682], [0.136, 10.051, 5.052], [6.357, 4.984, 9.744], [1.022, 1.542, 3.269], [7.955, 3.656, 1.744], [8.601, 2.166, 4.634], [8.278, 5.238, 4.167], [8.892, 5.266, 9.622], [2.287, 8.082, 10.02], [5.07, 4.296, 6.96], [5.278, 9.079, 0.823], [1.288, 5.236, 10.152], [0.563, 6.845, 4.221], [6.155, 10.225, 8.804], [6.557, 6.751, 5.999]], "N": [[3.133, 2.397, 5.281], [6.507, 4.299, 8.086], [1.35, 3.37, 3.469], [4.784, 0.238, 1.357], [1.641, 6.745, 5.773], [7.253, 7.665, 7.508], [0.589, 0.323, 9.701], [6.544, 9.033, 10.06], [1.791, 0.754, 1.727], [0.82, 6.031, 2.563], [8.408, 2.816, 6.344], [9.835, 10.291, 1.635], [4.327, 0.328, 5.627], [3.519, 8.258, 6.026]], "O": [[5.592, 3.027, 5.858], [10.573, 8.663, 3.828], [1.207, 8.77, 0.599], [3.785, 2.606, 1.576], [9.269, 7.651, 1.814], [8.061, 9.312, 3.527], [6.166, 8.919, 5.414], [6.18, 2.889, 1.547], [3.311, 4.93, 2.145], [8.863, 9.091, 5.951], [9.975, 1.057, 4.225], [8.034, 3.477, 3.663], [7.695, 6.501, 9.84], [5.484, 7.338, 1.661], [9.168, 2.378, 1.525], [7.31, 0.613, 1.916], [1.422, 2.707, 8.68], [9.997, 7.103, 7.358], [3.867, 8.378, 0.102], [9.856, 5.807, 4.929], [8.739, 5.267, 2.295], [5.665, 4.908, 2.753], [0.852, 9.309, 6.405], [8.546, 0.712, 10.086], [3.127, 1.072, 9.95], [4.948, 4.81, 0.273], [4.975, 9.536, 7.814], [5.521, 1.623, 3.657], [1.647, 0.409, 4.664], [6.843, 0.968, 7.976], [5.364, 6.615, 9.324], [2.569, 6.349, 10.397], [2.255, 0.717, 7.395], [9.224, 4.747, 7.957], [7.823, 4.198, 10.569], [3.517, 4.052, 7.714], [6.901, 6.653, 4.087], [4.935, 6.012, 6.229], [7.638, 0.648, 5.426], [9.188, 9.122, 8.707], [9.446, 0.784, 7.58], [1.303, 3.994, 0.769], [4.269, 7.023, 3.91], [10.22, 5.865, 0.058], [1.162, 5.189, 8.374], [7.593, 5.271, 5.887], [3.183, 4.988, 4.844], [2.005, 8.117, 8.346], [1.183, 3.968, 6.253]], "Si": [[9.417, 8.997, 2.645], [2.206, 3.729, 4.89], [3.518, 6.588, 5.335], [7.599, 9.604, 5.034], [5.553, 6.499, 3.094], [1.95, 8.185, 6.754], [4.787, 1.909, 5.072], [6.687, 7.595, 9.148], [1.716, 4.546, 2.238], [1.953, 3.903, 7.751], [4.677, 4.016, 1.708], [3.325, 1.134, 1.03], [8.028, 1.354, 7.008], [8.873, 8.195, 7.408], [0.79, 10.299, 0.789], [1.864, 1.163, 8.919], [7.878, 4.214, 7.129], [5.865, 1.341, 2.1], [8.704, 0.907, 1.128], [4.729, 9.396, 6.242], [9.618, 0.07, 9.034], [9.955, 6.193, 1.69], [2.718, 0.856, 5.841]]}}, "structure_relaxed_by_dft": {"cubic_cell_side_angstrom": 10.554, "positions_angstrom": {"Al": [[4.3, 6.57, 0.208], [0.129, 5.651, 6.665], [0.112, 10.025, 5.061], [6.348, 4.98, 9.724], [1.01, 1.523, 3.26], [7.943, 3.656, 1.74], [8.574, 2.157, 4.617], [8.256, 5.229, 4.154], [8.877, 5.255, 9.597], [2.282, 8.059, 10.012], [5.058, 4.293, 6.946], [5.276, 9.062, 0.819], [1.285, 5.223, 10.131], [0.563, 6.831, 4.214], [6.122, 10.243, 8.811], [6.54, 6.743, 5.988]], "N": [[3.122, 2.389, 5.266], [6.499, 4.289, 8.069], [1.331, 3.354, 3.46], [4.784, 0.235, 1.351], [1.636, 6.724, 5.765], [7.241, 7.663, 7.488], [0.602, 0.307, 9.682], [6.537, 9.028, 10.039], [1.8, 0.744, 1.728], [0.818, 6.022, 2.551], [8.402, 2.813, 6.325], [9.824, 10.277, 1.639], [4.317, 0.326, 5.61], [3.509, 8.237, 6.022]], "O": [[5.577, 3.034, 5.836], [10.547, 8.64, 3.826], [1.202, 8.734, 0.617], [3.79, 2.595, 1.582], [9.24, 7.646, 1.796], [8.039, 9.295, 3.517], [6.15, 8.89, 5.405], [6.174, 2.888, 1.546], [3.302, 4.909, 2.146], [8.855, 9.087, 5.937], [9.937, 1.038, 4.218], [8.012, 3.476, 3.652], [7.683, 6.491, 9.817], [5.476, 7.323, 1.65], [9.17, 2.389, 1.528], [7.309, 0.62, 1.914], [1.416, 2.695, 8.668], [9.989, 7.094, 7.333], [3.861, 8.368, 0.101], [9.835, 5.785, 4.912], [8.709, 5.269, 2.283], [5.659, 4.901, 2.758], [0.846, 9.296, 6.409], [8.547, 0.723, 10.07], [3.137, 1.067, 9.929], [4.947, 4.806, 0.276], [4.963, 9.54, 7.806], [5.533, 1.609, 3.657], [1.628, 0.399, 4.654], [6.827, 0.996, 7.978], [5.357, 6.601, 9.296], [2.571, 6.327, 10.382], [2.255, 0.706, 7.38], [9.218, 4.748, 7.928], [7.813, 4.189, 10.547], [3.512, 4.033, 7.7], [6.891, 6.653, 4.079], [4.92, 5.999, 6.22], [7.605, 0.646, 5.42], [9.182, 9.097, 8.704], [9.432, 0.773, 7.556], [1.302, 3.974, 0.759], [4.256, 7.017, 3.899], [10.202, 5.858, 0.053], [1.162, 5.179, 8.357], [7.571, 5.263, 5.868], [3.165, 4.978, 4.829], [2.005, 8.096, 8.343], [1.169, 3.952, 6.241]], "Si": [[9.4, 8.984, 2.641], [2.192, 3.717, 4.873], [3.497, 6.576, 5.327], [7.578, 9.586, 5.026], [5.543, 6.497, 3.089], [1.937, 8.164, 6.75], [4.776, 1.904, 5.061], [6.678, 7.595, 9.127], [1.702, 4.527, 2.235], [1.947, 3.889, 7.735], [4.674, 4.007, 1.709], [3.326, 1.124, 1.031], [8.014, 1.361, 6.998], [8.862, 8.18, 7.4], [0.799, 10.27, 0.794], [1.868, 1.15, 8.904], [7.864, 4.206, 7.107], [5.857, 1.337, 2.092], [8.704, 0.917, 1.131], [4.714, 9.379, 6.237], [9.611, 0.067, 9.017], [9.932, 6.189, 1.681], [2.707, 0.847, 5.823]]}}, "run_times": ["melt and quench on the learned potential PET-MAD-S 1.6 (with VASP's single points, to correct its pressure), 6 runs (97 to 102 atoms): 5,448 to 7,006 s each on 4 vCPUs (AMD EPYC).", "r²SCAN+rVV10 relaxation in VASP, 6 runs (97 to 102 atoms): 291 to 420 s each on 16 vCPUs (AMD EPYC).", "r²SCAN response to a field in VASP, 4 runs (97 to 102 atoms): 725 to 1,833 s each on 16 vCPUs (AMD EPYC, Intel Xeon).", "r²SCAN+rVV10 force constants in VASP, 4 runs (97 to 102 atoms): 434 to 690 s each on 16 vCPUs (AMD EPYC).", "r²SCAN+rVV10 elastic constants in VASP, 6 runs (97 to 102 atoms): 535 to 1,086 s each on 16 vCPUs (AMD EPYC, Intel Xeon).", "HSE06 levels in VASP, 4 runs (97 to 102 atoms): 90 to 132 s each on 16 vCPUs (AMD EPYC).", "r²SCAN optical spectrum in VASP, 4 runs (97 to 102 atoms): 404 to 678 s each on 16 vCPUs (AMD EPYC)."]}